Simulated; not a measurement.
{"title": "SiH₄(g) → SiH₃* + H*, at two top atoms that face each other across a trough (bare Al and bare N) on AlN(10-10)", "sort": "dissociative adsorption", "process": "epitaxy on AlN from the vapour, or its doping, pretreatment or contamination", "equation": "SiH₄(g) → SiH₃* + H*", "surface": "AlN(10-10): the unreconstructed m-plane. It is clean. The site is two top atoms that face each other across a trough (Al and N), which are bare. In the equation, * marks a group on the surface.", "molecules": ["silane"], "series": [{"series": "dissociative adsorption, as the crystal changes (reaction: SiH₄(g) → SiH₃* + H*; face: (10-10); cover of the other sites: none; site: two top atoms that face each other across a trough)", "what_changes": "the crystal", "here": "AlN, at two top atoms that face each other across a trough (bare Al and bare N)"}, {"series": "dissociative adsorption, as the site changes (reaction: SiH₄(g) → SiH₃* + H*; crystal: AlN; face: (10-10); cover of the other sites: none)", "what_changes": "the site", "here": "at two top atoms that face each other across a trough (bare Al and bare N)"}, {"series": "dissociative adsorption, as the reaction changes (crystal: AlN; face: (10-10); cover of the other sites: none; at two top atoms that face each other across a trough (bare Al and bare N))", "what_changes": "the reaction", "here": "SiH₄(g) → SiH₃* + H*"}], "method": {"slab": "The slab has 6 atomic layers, and was built at the bulk's r²SCAN+rVV10 lattice constants. Its lowest two layers are held, as is the underside's ending of H. The top's reconstruction and cover were chosen, and weren't tested against others. For this record DFT relaxed all but the 48 held atoms of the slab's 112 (Al₄₈N₄₈H₁₆), in a periodic cell of 12.42 by 9.95 Å at 90° (1.23 nm²) that is 25 Å high.", "dft": "Plane-wave PAW DFT in our DFT code, with a cutoff of 510 eV (around which the plane waves fade out), a 2×2 mesh of k-points shifted from Γ by 0.5 and 0.5 of a step, Gaussian smearing of 0.02 eV and a dipole correction. Each gas is one molecule in a box, at the same cutoff. Structures were converged on r²SCAN+rVV10's own forces, to 0.03 eV/Å unless a doubt says otherwise, by our optimiser, in which a learned potential only chooses the next point. Each energy is then a single point with a search for lower electronic states, magnetic ones included. The values in HSE06-D3(BJ), rev-vdW-DF2, RPBE and ωB97M-V are such single points on r²SCAN+rVV10's structures, and not those methods' own minima or saddles. RPBE has no dispersion term, so can put a state that dispersion binds, as it does a large adsorbed molecule, far too high.", "search": "Paths were searched with the potential PET-MAD (PET-MAD-S 1.6, learned from r²SCAN without spin), with D3(BJ) added. From 2 choices of reacting atoms it relaxed 100 poses with the bonds half made, tried to climb from 7 of them to saddles, and drove the bonds from 10 other starts, and found 7 paths, repeats included. The choices were of these sorts: SiH₃ goes to the Al atom and H to the N atom; SiH₃ goes to the N atom and H to the Al atom. One of the lowest paths was then tried in DFT. Each saddle has a negative curvature in DFT, and was followed down on both sides. A lower path, or another reaction altogether, may exist. Any barrier between the gas and the path's start wasn't searched for in DFT.", "zero_point_terms": "They are harmonic, from the vibrations of 13 atoms at and around the reacting bonds, with all the others held. Each is for r²SCAN+rVV10's own states, and needn't suit a method whose value is between others.", "warnings": "The optimiser's points go through the program's interface for dynamics, which can warn of a trajectory's energy whenever the search jumps to an unrelated structure. A real change of electronic state at a given structure shows against its single point, and is then listed as a doubt."}, "known_errors": ["This sort of step missed our check against measurements. Against 3 measured activation energies of hydrides' and HCl's sticking on Si(001) and Ge(001), with zero-point terms added and the lowest of our mechanisms for each, r²SCAN+rVV10 was off by 0.33 eV on average (98% of their mean size), and too low in each. On the same structures the error was 0.26 eV (77%) in HSE06-D3(BJ), 0.21 eV (62%) in rev-vdW-DF2, 0.19 eV (57%) in RPBE. An apparent activation energy of sticking is only a rough measure of the saddle's energy from the gas.", "In 94 random steps of this kind, a second search with two to four times the tries found a path more than 0.1 eV lower, or one with no barrier, in 6, where barriers averaged 1.0 eV. Six slower ones hadn't ended, and neither search can find a mechanism that wasn't among its routes.", "On our structures, mostly of non-metals, VASP's single points repeated 133 of r²SCAN+rVV10's barriers to 0.008 eV on average (1% of their mean size), and 159 reaction energies to 0.012 eV (1%). A finer k-mesh moved such values by under 0.01 eV on average (under 1%), and by 0.17 eV at most.", "Energies are electronic ones, extrapolated to no smearing, with no zero-point, thermal or entropy terms and no spin–orbit coupling. They hold for this slab and coverage, and the slab's size wasn't varied for this case."], "reacting_bonds": {"site_and_mechanism": "SiH₃ goes to the Al atom and H to the N atom", "bonds_to_form": ["Si113–Al2", "H114–N14"], "bonds_to_break": ["Si113–H114"]}, "outcome": "One saddle was found on the path.", "values": [{"quantity": "barrier", "definition": "The energy of the saddle less that of the path's start.", "eV": {"r²SCAN+rVV10": 0.57, "HSE06-D3(BJ)": 0.56, "rev-vdW-DF2": 0.51, "RPBE": 0.54, "ωB97M-V": 0.83}, "agreement": "The slab's 4 methods with dispersion span 0.32 eV, or 56% of r²SCAN+rVV10's value.", "zero_point_term_to_add_eV": {"r²SCAN+rVV10": -0.09}}, {"quantity": "saddle's energy from the gas", "definition": "The energy of the saddle less that of the reactants apart. It's negative where the saddle lies below the gas's level.", "eV": {"r²SCAN+rVV10": 0.02, "HSE06-D3(BJ)": -0.1, "rev-vdW-DF2": 0.04, "RPBE": 0.51, "ωB97M-V": 0.26}, "agreement": "The slab's 4 methods with dispersion disagree on the sign, and span 0.36 eV.", "zero_point_term_to_add_eV": {"r²SCAN+rVV10": -0.04}}, {"quantity": "reverse barrier", "definition": "The energy of the saddle less that of the path's end.", "eV": {"r²SCAN+rVV10": 1.6, "HSE06-D3(BJ)": 1.72, "rev-vdW-DF2": 1.5, "RPBE": 1.55, "ωB97M-V": 1.8}, "agreement": "The slab's 4 methods with dispersion span 0.30 eV, or 19% of r²SCAN+rVV10's value.", "zero_point_term_to_add_eV": {"r²SCAN+rVV10": -0.15}}, {"quantity": "adsorption energy", "definition": "The energy of the path's start less that of the reactants apart. It's negative where the gas binds, before it reacts. Only places near the reacting sites were searched.", "eV": {"r²SCAN+rVV10": -0.55, "HSE06-D3(BJ)": -0.66, "rev-vdW-DF2": -0.48, "RPBE": -0.03, "ωB97M-V": -0.57}, "agreement": "The slab's 4 methods with dispersion agree on the sign, and span 0.18 eV, or 33% of r²SCAN+rVV10's value.", "zero_point_term_to_add_eV": {"r²SCAN+rVV10": 0.05}}, {"quantity": "reaction energy", "definition": "The energy of the path's end less that of the reactants apart. It's negative where the step releases energy. The product is the minimum in which this path ends, and may not be the lowest.", "eV": {"r²SCAN+rVV10": -1.58, "HSE06-D3(BJ)": -1.82, "rev-vdW-DF2": -1.46, "RPBE": -1.03, "ωB97M-V": -1.54}, "agreement": "The slab's 4 methods with dispersion agree on the sign, and span 0.36 eV, or 23% of r²SCAN+rVV10's value. RPBE, without dispersion, has the same sign as r²SCAN+rVV10.", "zero_point_term_to_add_eV": {"r²SCAN+rVV10": 0.11}}], "rate_constants": {"about": "log₁₀ of rates in s⁻¹ over one saddle at one site, by harmonic transition-state theory. Each takes its method's energies, and r²SCAN+rVV10's quantum vibrations of the atoms that the zero-point terms cover, with those under 50 cm⁻¹ raised to that. The spread is that of the methods with dispersion. It isn't the whole error, since tunnelling, other paths, anharmonic motion and the other atoms' entropy are left out. None is given where a barrier is too low for the theory, or from a molecule that the method binds by under 3kT. They haven't been checked against measurements, and aren't rates of growth or etching.", "tables": [{"of": "From the gas over the saddle. It's for a free site and an ideal gas at 1 Torr, and holds while adsorbed molecules mostly desorb again. None is given where they would mostly fill the site.", "rates": [{"celsius": 1100, "log10_per_second": {"r²SCAN+rVV10": 3.3, "HSE06-D3(BJ)": 3.8, "rev-vdW-DF2": 3.3, "RPBE": 1.5, "ωB97M-V": 2.4}, "spread_in_decades": 1.4}, {"celsius": 1350, "log10_per_second": {"r²SCAN+rVV10": 3.4, "HSE06-D3(BJ)": 3.8, "rev-vdW-DF2": 3.4, "RPBE": 1.9, "ωB97M-V": 2.7}, "spread_in_decades": 1.1}, {"celsius": 1600, "log10_per_second": {"r²SCAN+rVV10": 3.6, "HSE06-D3(BJ)": 3.9, "rev-vdW-DF2": 3.5, "RPBE": 2.2, "ωB97M-V": 2.9}, "spread_in_decades": 1.0}]}, {"of": "From the path's start over the saddle. The molecule can desorb instead, so this doesn't rank gases by how readily they react.", "rates": [{"celsius": 1100, "log10_per_second": {"r²SCAN+rVV10": 10.6, "HSE06-D3(BJ)": 10.6, "rev-vdW-DF2": 10.8, "RPBE": null, "ωB97M-V": 9.6}, "spread_in_decades": 1.2}, {"celsius": 1350, "log10_per_second": {"r²SCAN+rVV10": 10.9, "HSE06-D3(BJ)": 10.9, "rev-vdW-DF2": 11.1, "RPBE": null, "ωB97M-V": 10.1}, "spread_in_decades": 1.0}, {"celsius": 1600, "log10_per_second": {"r²SCAN+rVV10": 11.1, "HSE06-D3(BJ)": 11.1, "rev-vdW-DF2": null, "RPBE": null, "ωB97M-V": 10.4}}]}, {"of": "Backwards from the path's end over the saddle.", "rates": [{"celsius": 1100, "log10_per_second": {"r²SCAN+rVV10": 8.1, "HSE06-D3(BJ)": 7.7, "rev-vdW-DF2": 8.5, "RPBE": 8.3, "ωB97M-V": 7.4}, "spread_in_decades": 1.1}, {"celsius": 1350, "log10_per_second": {"r²SCAN+rVV10": 9.0, "HSE06-D3(BJ)": 8.6, "rev-vdW-DF2": 9.3, "RPBE": 9.2, "ωB97M-V": 8.4}, "spread_in_decades": 0.9}, {"celsius": 1600, "log10_per_second": {"r²SCAN+rVV10": 9.6, "HSE06-D3(BJ)": 9.3, "rev-vdW-DF2": 9.9, "RPBE": 9.8, "ωB97M-V": 9.1}, "spread_in_decades": 0.8}]}]}, "states": {"about": "All of these are r²SCAN+rVV10's, unless a key names another method. An atom's number is its place in the cell, and a bonded neighbour is any atom within about 1.3 times the sum of the covalent radii, which at a saddle can be a mere contact. Energies count from the surface before the step, with any arriving gas far away. An imaginary wavenumber is from DFT's curvature along a direction that the optimiser's model gave, so its size is a lower limit. Stiff vibrations are the harmonic ones above 1300 cm⁻¹, of the atoms around the reacting bonds alone. A slab's gap and edges are those of the whole thin slab at its k-points, surface states and underside included, so they aren't the material's own. Those points omit Γ, so they can overstate even the slab's gap, and serve only to compare states. Where a molecule has no bound empty level, its LUMO is a state of its box. The dipole is the whole cell's, and is positive where its positive end is on top.", "in_order": [{"state": "the surface before the step", "is": "a minimum", "bonded_neighbours_Å": {"Al2": "N6 1.76, N22 1.84, N23 1.84", "N14": "Al10 1.76, Al19 1.83, Al18 1.83"}, "bader_charges_e": {"Al2": 2.43, "N14": -2.42}, "gap_eV": {"r²SCAN+rVV10": 3.45, "HSE06-D3(BJ)": 4.18}, "band_edges_from_the_vacuum_eV": {"r²SCAN+rVV10": {"highest_filled": -5.82, "lowest_empty": -2.37}, "HSE06-D3(BJ)": {"highest_filled": -6.3, "lowest_empty": -2.12}}, "dipole_e_Å": 0.98}, {"state": "the arriving gas", "is": "a molecule of SiH₄", "lengths_Å": {"Si113–H114": 1.48}, "stiff_vibrations_per_cm": [2237, 2242, 2243, 2244], "bonded_neighbours_Å": {"Si113": "H116 1.48, H115 1.48, H114 1.48, H117 1.48", "H114": "Si113 1.48"}, "bader_charges_e": {"Si113": 2.77, "H114": -0.69}, "homo_lumo_gap_eV": {"r²SCAN+rVV10": 8.81, "HSE06-D3(BJ)": 9.0}}, {"state": "the path's start", "is": "a minimum", "energy_eV": -0.55, "lengths_Å": {"Si113–Al2": 3.31, "H114–N14": 3.13, "Si113–H114": 1.5}, "stiff_vibrations_per_cm": [2104, 2132, 2256, 2315], "bonded_neighbours_Å": {"Al2": "N6 1.77, N22 1.84, N23 1.85", "N14": "Al10 1.76, Al19 1.83, Al18 1.83", "Si113": "H117 1.47, H115 1.48, H116 1.50, H114 1.50", "H114": "Si113 1.50"}, "bader_charges_e": {"Al2": 2.45, "N14": -2.42, "Si113": 2.77, "H114": -0.75, "sum over the atoms from the gas": -0.04}, "gap_eV": {"r²SCAN+rVV10": 3.35, "HSE06-D3(BJ)": 4.08}, "dipole_e_Å": 1.33}, {"state": "the saddle", "is": "a saddle", "energy_eV": 0.02, "lengths_Å": {"Si113–Al2": 2.84, "H114–N14": 1.59, "Si113–H114": 1.71}, "angles_deg": {"H114–Si113–Al2": 55, "Si113–H114–N14": 157}, "imaginary_wavenumber_per_cm": 1023, "stiff_vibrations_per_cm": [1925, 2198, 2215], "bonded_neighbours_Å": {"Al2": "N6 1.78, N22 1.86, N23 1.86, Si113 2.84", "N14": "Al10 1.79, Al19 1.87, Al18 1.87", "Si113": "H117 1.48, H115 1.49, H116 1.53, H114 1.71, Al2 2.84", "H114": "Si113 1.71"}, "bader_charges_e": {"Al2": 2.42, "N14": -2.27, "Si113": 2.11, "H114": -0.24, "sum over the atoms from the gas": -0.2}, "gap_eV": {"r²SCAN+rVV10": 3.21, "HSE06-D3(BJ)": 3.93}, "dipole_e_Å": 1.05}, {"state": "the path's end", "is": "a minimum", "energy_eV": -1.58, "lengths_Å": {"Si113–Al2": 2.52, "H114–N14": 1.02, "Si113–H114": 2.9}, "stiff_vibrations_per_cm": [1777, 2132, 2191, 3439], "bonded_neighbours_Å": {"Al2": "N6 1.82, N22 1.92, N23 1.93, Si113 2.52", "N14": "H114 1.02, Al10 1.85, Al19 1.93, Al18 1.95", "Si113": "H115 1.49, H117 1.50, H116 1.58, Al2 2.52, Al1 3.05", "H114": "N14 1.02"}, "bader_charges_e": {"Al2": 2.41, "N14": -2.06, "Si113": 1.36, "H114": 0.38, "sum over the atoms from the gas": -0.4}, "gap_eV": {"r²SCAN+rVV10": 2.77, "HSE06-D3(BJ)": 3.47}, "dipole_e_Å": 0.96, "other_bonds_since_the_reactants": "Al1–Si113 and Al1–H116 formed"}]}, "structures": {"about": "Positions in Å of the reacting groups and the atoms that hold them, with the vacuum along +z. The slab is periodic in its plane, so two bonded atoms may be printed a cell apart. The minima and saddles are r²SCAN+rVV10's.", "the path's start": "Al1 1.57 2.59 13.57; Al2 4.64 2.58 13.57; N6 4.65 4.35 13.73; Al10 4.65 -2.38 13.51; N14 4.65 -0.63 13.73; Al18 3.10 -0.05 12.94; Al19 6.20 -0.05 12.96; N22 3.10 1.85 12.86; N23 6.20 1.85 12.89; Si113 3.14 1.51 16.32; H114 4.35 1.92 15.52; H115 3.17 2.31 17.57; H116 1.93 1.94 15.55; H117 3.13 0.06 16.54", "the saddle": "Al1 1.59 2.57 13.62; Al2 4.63 2.54 13.62; N6 4.65 4.31 13.73; Al10 4.65 -2.37 13.53; N14 4.64 -0.59 13.75; Al18 3.07 -0.03 12.88; Al19 6.23 -0.04 12.94; N22 3.10 1.85 12.82; N23 6.20 1.85 12.89; Si113 3.57 1.45 16.02; H114 4.40 0.57 14.81; H115 4.09 2.53 16.90; H116 2.22 1.98 15.53; H117 3.22 0.29 16.87", "the path's end": "Al1 1.60 2.56 13.68; Al2 4.60 2.62 13.80; N6 4.65 4.44 13.69; Al10 4.65 -2.56 13.50; N14 4.65 -0.72 13.75; Al18 3.05 -0.01 12.90; Al19 6.25 -0.02 12.93; N22 3.12 1.86 12.84; N23 6.16 1.87 12.94; Si113 3.52 1.96 15.97; H114 4.62 -0.42 14.73; H115 3.42 2.83 17.18; H116 2.03 2.04 15.48; H117 3.46 0.55 16.49"}, "run_times": ["relaxations with the learned potential PET-MAD and D3(BJ) (112 atoms): 51 s on 8 vCPUs (AMD EPYC).", "search for the step's paths with the learned potential PET-MAD and D3(BJ) (117 atoms): 1,656 s on 16 vCPUs (AMD EPYC).", "r²SCAN+rVV10 relaxation in our DFT code, with the learned potential PET-MAD choosing the steps, 3 runs (112 to 117 atoms): 60 to 201 s each on 16 vCPUs (AMD EPYC, Intel Xeon).", "r²SCAN+rVV10 single point in our DFT code, with a search for lower electronic states, 6 runs (112 to 117 atoms): 76 to 260 s each on 16 vCPUs (AMD EPYC, Intel Xeon).", "r²SCAN+rVV10 relaxation of a molecule in our DFT code, with the learned potential PET-MAD choosing the steps (5 atoms): 19 s on 8 vCPUs (AMD EPYC).", "r²SCAN+rVV10 single point of a molecule in our DFT code, with a search for lower electronic states (5 atoms): 20 s on 8 vCPUs (AMD EPYC).", "r²SCAN+rVV10 search for saddles and their ends in our DFT code, with the learned potential PET-MAD choosing the steps (117 atoms): 615 s on 16 vCPUs (Intel Xeon).", "rev-vdW-DF2 single point of a molecule in our DFT code, with a search for lower electronic states (5 atoms): 10 s on 8 vCPUs (AMD EPYC).", "RPBE single point of a molecule in our DFT code, with a search for lower electronic states (5 atoms): 6 s on 8 vCPUs (AMD EPYC).", "HSE06-D3(BJ) single point of a molecule in our DFT code, with a search for lower electronic states (5 atoms): 15 s on 8 vCPUs (AMD EPYC).", "ωB97M-V single point of a molecule in our DFT code, with a search for lower electronic states (5 atoms): 37 s on 8 vCPUs (AMD EPYC).", "rev-vdW-DF2 single point in our DFT code, with a search for lower electronic states (112 atoms): 79 s on 16 vCPUs (AMD EPYC).", "RPBE single point in our DFT code, with a search for lower electronic states (112 atoms): 56 s on 16 vCPUs (AMD EPYC).", "HSE06-D3(BJ) single point in our DFT code, with a search for lower electronic states (112 atoms): 18 s on one H200.", "ωB97M-V single point in our DFT code, with a search for lower electronic states (112 atoms): 44 s on one H200.", "rev-vdW-DF2 single points on 3 structures in our DFT code, with a search for lower electronic states (117 atoms): 189 s on 16 vCPUs (Intel Xeon).", "RPBE single points on 3 structures in our DFT code, with a search for lower electronic states (117 atoms): 259 s on 16 vCPUs (Intel Xeon).", "HSE06-D3(BJ) single points on 3 structures in our DFT code, with a search for lower electronic states (117 atoms): 53 s on one H100.", "ωB97M-V single points on 3 structures in our DFT code, with a search for lower electronic states (117 atoms): 126 s on one H100.", "r²SCAN+rVV10 force constants by finite differences in our DFT code, 4 runs (112 to 117 atoms): 719 to 981 s each on 16 vCPUs (AMD EPYC, Intel Xeon).", "r²SCAN+rVV10 force constants by finite differences in our DFT code (5 atoms): 48 s on 8 vCPUs (AMD EPYC)."]}